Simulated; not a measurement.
{"formula": "Sc6AsS3", "space_group": "P2_1/m", "property": "Bader charges", "method": {"name": "r²SCAN, with Bader's analysis of the density", "program": "our DFT code", "known_error": "In our tests on over 100 crystals, our DFT code's and VASP's mean charges of an element differed by 0.01 e in the median, and by about 0.3 e at most, in perchlorates, where our DFT code's match a calculation with all the electrons."}, "notes": ["Sites are numbered by element in the order of the structure's list, and are given only where an element's atoms differ by 0.05 e or more.", "A Bader charge is not an oxidation state: in a salt it's usually smaller, and in an alloy it also counts how the atoms share the space.", "Our own script averages the atoms' charges, and gives any maximum of the density on a bond between two like atoms of a non-metal or metalloid to those atoms.", "Electrons between the atoms, as in an electride, count as an atom's unless the density has a maximum there."], "values": {"mean_charges_e": {"Sc": 1.26, "As": -2.08, "S": -1.83}, "charges_of_unlike_sites_e": {"Sc1": 1.36, "Sc2": 1.22, "Sc3": 1.43, "Sc4": 1.41, "Sc5": 1.28, "Sc6": 0.86, "S1": -1.9, "S2": -1.85, "S3": -1.73}, "mean_basin_volumes_Å3": {"Sc": 14.9, "As": 29.9, "S": 25.9}}, "structure": {"cell": {"a": 10.688, "b": 3.663, "c": 10.993, "beta": 113.94}, "sites": [["Sc", "2e", 0.0351, 0.25, 0.4002], ["Sc", "2e", 0.2546, 0.25, 0.7633], ["Sc", "2e", 0.4102, 0.25, 0.5715], ["Sc", "2e", 0.4394, 0.25, 0.1215], ["Sc", "2e", 0.773, 0.25, 0.717], ["Sc", "2e", 0.8985, 0.25, 0.0571], ["As", "2e", 0.7863, 0.25, 0.4393], ["S", "2e", 0.0266, 0.25, 0.7739], ["S", "2e", 0.4086, 0.25, 0.3397], ["S", "2e", 0.6548, 0.25, 0.0581]], "relaxed_in": "r²SCAN", "starting_structure": "a calculated one from the Alexandria database"}, "ground_state": {"method": "r²SCAN", "program": "our DFT code", "energy_above_hull_meV_per_atom": 35, "magnetic_order": "none"}, "run_times": {"this_property": ["Our DFT code, r²SCAN single point with Bader charges (20 atoms, 216 k-points): 28 s on 16 vCPUs (AMD EPYC)."]}}